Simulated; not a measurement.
{"formula": "La2FePdO6", "space_group": "C2/m", "property": "relaxed structure and formation energy", "method": {"name": "r²SCAN+U (U = 2.5 eV on Fe)", "program": "dft", "known_error": "On oxides and halides with a U in our tests, it missed measured formation enthalpies by 0.03 eV per atom and volumes by 1% on average. Its competing phases and elements may have used any of our builds. Put on one zero, their energies agreed within 0.13 meV per atom in nine of ten, but about one magnetic run in fifty ended in another state."}, "notes": ["A learned potential took the relaxation's first steps, and DFT finished it. No distortion of lower symmetry was looked for, except any that an order of spins or orbitals brings, so the crystal may be unstable against one.", "The hull is built from a list of measured and predicted phases of these elements, in the same method. Most of those were relaxed by a learned potential and then loosely by DFT, which in a few left the potential's cell as it was.", "The energies of the metals with a U, and of O₂, F₂ and Cl₂, each have a shift that is fitted to measured formation enthalpies.", "A label such as O1 counts that element's sites, in the structure's order.", "Our list of phases has no other structure of this formula, so none was compared.", "r²SCAN+U can choose the wrong magnetic order, or give one to a crystal that really has none."], "caution": "Some of these results are doubtful; see the notes after them.", "values": {"formation_energy_eV_per_atom": -2.513, "energy_above_hull_meV_per_atom": 51, "band_gap_eV": 0.31, "gap_is_direct": false, "least_direct_gap_eV": 0.58, "density_g_per_cm3": 7.03, "volume_Å3_per_atom": 12.66, "magnetic_order": "ferrimagnetic", "kind_of_order_is_decided_in_this_method": true, "net_moment_μB_per_formula_unit": 4.0, "dimensions_of_bonding": 3, "is_polar": false, "nearest_neighbours_Å": {"Fe–O": 1.97, "Pd–O": 2.02, "La–O": 2.36}, "neighbours": {"La": "7 O (1 at 2.36, 4 at 2.49 and 2 at 2.82 Å) [5 more O at 3.20 to 3.25 Å]", "Fe": "6 O (2 at 1.97 and 4 at 2.01 Å) [FeO₆ octahedron, angles 86 to 94°]", "Pd": "6 O (4 at 2.02 and 2 at 2.26 Å)", "O1": "1 Fe at 1.97 Å, 1 Pd at 2.26 Å and 3 La (1 at 2.36 and 2 at 2.82 Å)", "O2": "1 Fe at 2.01 Å, 1 Pd at 2.02 Å (Fe–O–Pd 153°) and 2 La at 2.49 Å"}, "shortest_distances_of_other_pairs_Å": {"La–Pd": 3.41, "La–Fe": 3.42, "La–La": 3.83, "Fe–Pd": 3.93}, "lowest_mixture_of_other_formulas": [{"formula": "LaFeO3", "space_group": "Pnma", "share_of_atoms": 0.5, "formation_energy_eV_per_atom": -2.848, "structure_is_from": "the Materials Project"}, {"formula": "La2Pd2O7", "space_group": "Fd-3m", "share_of_atoms": 0.275, "formation_energy_eV_per_atom": -2.114, "structure_is_from": "Alexandria"}, {"formula": "La2Pd2O5", "space_group": "P4_2/m", "share_of_atoms": 0.225, "formation_energy_eV_per_atom": -2.483, "structure_is_from": "the Materials Project"}], "energy_above_that_mixture_meV_per_atom": 51}, "structure": {"cell": {"a": 9.901, "b": 5.506, "c": 5.599, "beta": 123.96}, "sites": [["La", "4i", 0.248, 0, 0.7357], ["Fe", "2a", 0, 0, 0], ["Pd", "2d", 0, 0.5, 0.5], ["O", "4i", 0.2325, 0, 0.1404], ["O", "8j", 0.0565, 0.249, 0.3048]], "relaxed_in": "r²SCAN+U (U = 2.5 eV on Fe)", "before_relaxation": {"source": "a calculated one from the Alexandria database", "space_group": "R-3", "cell": {"a": 5.746, "c": 13.463}, "sites": [["La", "6c", 0, 0, 0.2486], ["Fe", "3a", 0, 0, 0], ["Pd", "3b", 0, 0, 0.5], ["O", "18f", 0.012, 0.4202, 0.7501]]}}, "notes_on_the_results": {"notes": ["The crystal's relaxation began in space group R-3 with 10 atoms in the primitive cell, and didn't keep that symmetry.", "Through its 7 O, La shares edges with 4 La, 3 Fe and 3 Pd, and corners with 2 La, 1 Fe and 1 Pd. Through its 6 O, Fe shares edges with 6 La, and corners with 2 La and 6 Pd. Through its 6 O, Pd shares edges with 6 La, and corners with 2 La and 6 Fe.", "The formation energy is relative to double hcp La, Fe's fitted energy, fcc Pd (ferromagnetic in r²SCAN, unlike the real metal; the moments lower that metal by about 10 meV per Pd atom) and O₂'s fitted energy.", "Occupations of the d shells' natural orbitals, out of 1 for each spin, with U = 2.5 eV on Fe: Fe, majority 1.00 × 3, 0.98, 0.97 and minority 0.31, 0.25, 0.12, 0.10 × 2.", "The electrons with a U may settle in several states, and this is the lowest that a search found in this cell.", "The band gap is indirect, from the zone-boundary point k = (0, 0, 0.5) to Γ. Both edges of the gap belong to the minority spin. The least direct gap within one spin lies at a point near k = (0.59, 0, 0.02). Here k is in the reciprocal axes of the conventional cell.", "The crystal has moments on Pd, which has no U, and in our tests on such compounds the gap in r²SCAN+U was typically a third of HSE06's."]}, "run_times": {"relaxation_and_ground_state": ["The learned potential PET-OMat, first guess at the structure, which DFT may not use (10 atoms): 11 s on 4 vCPUs (AMD EPYC).", "r²SCAN+U single point (10 atoms, 4×4×4 k-mesh, spin-polarised): 19 s on 4 vCPUs (AMD EPYC).", "r²SCAN+U single point, 2 runs (spin-polarised, light settings): 14 s (10 atoms, 150 k-points) and 24 s (20 atoms, 108 k-points) on 16 vCPUs (AMD EPYC).", "r²SCAN+U search for the lowest filling of the orbitals, 3 runs (spin-polarised, light settings): from 7 s (10 atoms, 3×3×3 k-mesh) to 20 s (20 atoms, 12 k-points) on 4 vCPUs (AMD EPYC), summing to 44 s.", "r²SCAN+U single point, 12 runs: from 8 s to 17 s (both of those: 10 atoms, 4×4×4 k-mesh, spin-polarised) on 4 vCPUs (AMD EPYC), summing to 2.7 min.", "r²SCAN+U single point, 37 runs (spin-polarised): from 9 s (10 atoms, 162 k-points, light settings) to 45 s (40 atoms, 80 k-points, light settings) on 16 vCPUs (AMD EPYC), summing to 12 min.", "r²SCAN+U relaxation, 8 runs (spin-polarised): from 16 s (10 atoms, 7×7×7 k-mesh, 5 steps) to 1.9 min (20 atoms, 160 k-points, 15 steps) on 16 vCPUs (AMD EPYC), summing to 5.1 min.", "r²SCAN+U single point with band energies, 2 runs (10 atoms, 7×7×7 k-mesh, spin-polarised): 17 s (bands at 29 k-points) and 37 s (bands at 507 k-points) on 16 vCPUs (AMD EPYC).", "Together these used 5.3 vCPU-hours."]}}